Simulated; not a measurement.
{"series": "Displacing Ge, bonded to 4 Si, in SiGe (zinc blende structure)", "what_changes": "the kick's direction (indexed in cubic axes)", "about": "These values are gathered from the members' own records, and the series may have further members that aren't given here. A pair of members is compared in the methods that have both. The methods disagree on it if two put it in opposite orders, each by more than any stated margin, and it's otherwise too close to tell if one is within that margin. Signs are counted likewise. A percentage is null where the mean size is within the margin. Agreement between methods doesn't show that they're right.", "quantities": [{"quantity": "the threshold displacement energy for any lasting damage, in eV", "methods_and_checks": ["Molecular dynamics in r²SCAN, in VASP, from rest, in cells of about 140 to 200 atoms. The damage may be among any of the crystal's elements, and not only the struck one. In tetrahedral semiconductors this method passed its check against measurements. It sets r²SCAN's least threshold for a vacancy and an interstitial, over 10 to 16 directions, against one study's least threshold for each atom, as measured by irradiation with electrons: Si in Si, 10.4 against 12.9 eV (−19%, Loferski and Rappaport, Phys. Rev. 111, 432 (1958)); Ge in Ge, 9.52 against 14.5 eV (−34%, Loferski and Rappaport, Phys. Rev. 111, 432 (1958)); C in diamond, 31.1 against 35 eV (−11%, Phys. Rev. B 14, 3690 (1976)); C in SiC (3C), 18 against 21 eV (−14%, Limoge, C. R. Physique 9, 370 (2008)); As in GaAs, 10.4 against 10 eV (+4%, Barry et al., IEEE Trans. Nucl. Sci. 37, 1726 (1990)); P in InP, 10.4 against 8 eV (+30%, Massarani and Bourgoin, Phys. Rev. B 34, 2470 (1986)); Ga in GaN, 23.7 against 19 eV (+25%, IEEE Trans. Nucl. Sci. (2002)). The median error is 19%, against a pass mark of 25%. Of the 13 pairs whose measured values differ by a factor of 1.5 or more, 11 are in the right order, against a mark of 80%, and the error in their log ratios is 32% of those ratios' size, against a mark of 50%. Our rule for an empty site was changed after InP's first results had been seen. That is 7 of the 14 atoms that were planned, and the rest were left out for their cost and their little use in chips. Indium in InP wasn't among them, as its two measurements disagree (3 to 4 eV, and 6.7), but our 10.4 eV is at least 55% over both, and with 6.7 the pairs' order would just miss its mark. Our damage may be among any element and has to last only a picosecond or less, whereas a measurement is put down to one element, and sees only defects that last far longer."], "members": [{"member": "about 3° off [1 0 0], 52° from pointing at a bonded neighbour", "note": "This ordered crystal stands in for the alloy in chips, which is random.", "r²SCAN": 16.4}, {"member": "about 3° off [1 1 1], 68° from pointing at a bonded neighbour", "note": "This ordered crystal stands in for the alloy in chips, which is random.", "r²SCAN": 12.5}, {"member": "about 3° off [−1 −1 −1], 3° from pointing at a bonded neighbour", "note": "This ordered crystal stands in for the alloy in chips, which is random.", "r²SCAN": 11.4}, {"member": "about 3° off [1 1 0], 33° from pointing at a bonded neighbour", "note": "This ordered crystal stands in for the alloy in chips, which is random. At 27.1 eV the damage is inferred and wasn't seen, since its chain of replacements ran right across the periodic cell into the image of its own vacancy.", "r²SCAN": 26.0}, {"member": "random direction 1, along [−0.2 −1 −0.57], 29° from pointing at a bonded neighbour", "note": "The site that is emptied is one of Si. This ordered crystal stands in for the alloy in chips, which is random.", "r²SCAN": 21.6}, {"member": "random direction 2, along [−0.08 −1 −0.75], 33° from pointing at a bonded neighbour", "note": "This ordered crystal stands in for the alloy in chips, which is random. At 51.4 eV the atoms were still rearranging when the time ran out. A repeat (r²SCAN in a larger cell) gave 31.1 eV for any damage, and not 16.4. The damage at 17.2 eV lies in a narrow window, since the next stronger kick that was tried, 20.6 eV, left none.", "r²SCAN": 16.4}, {"member": "random direction 3, along [0.32 −0.48 1], 26° from pointing at a bonded neighbour", "note": "The site that is emptied is one of Si. This ordered crystal stands in for the alloy in chips, which is random.", "r²SCAN": 16.4}, {"member": "random direction 4, along [1 0.08 0.09], 55° from pointing at a bonded neighbour", "note": "This ordered crystal stands in for the alloy in chips, which is random.", "r²SCAN": 19.7}, {"member": "random direction 5, along [0.75 0.4 1], 54° from pointing at a bonded neighbour", "note": "The site that is emptied is one of Si. This ordered crystal stands in for the alloy in chips, which is random. At 24.8 eV the interstitial went so far that it ends nearer a periodic image of its vacancy than the vacancy itself.", "r²SCAN": 23.7}, {"member": "random direction 6, along [0.17 −1 0.01], 48° from pointing at a bonded neighbour", "note": "This ordered crystal stands in for the alloy in chips, which is random.", "r²SCAN": 18.0, "RPBE": 15.0}]}, {"quantity": "the threshold displacement energy for a vacancy and an interstitial, in eV", "methods_and_checks": ["Molecular dynamics in r²SCAN, in VASP, from rest, in cells of about 140 to 200 atoms. The damage may be among any of the crystal's elements, and not only the struck one. In tetrahedral semiconductors this method passed its check against measurements. It sets r²SCAN's least threshold for a vacancy and an interstitial, over 10 to 16 directions, against one study's least threshold for each atom, as measured by irradiation with electrons: Si in Si, 10.4 against 12.9 eV (−19%, Loferski and Rappaport, Phys. Rev. 111, 432 (1958)); Ge in Ge, 9.52 against 14.5 eV (−34%, Loferski and Rappaport, Phys. Rev. 111, 432 (1958)); C in diamond, 31.1 against 35 eV (−11%, Phys. Rev. B 14, 3690 (1976)); C in SiC (3C), 18 against 21 eV (−14%, Limoge, C. R. Physique 9, 370 (2008)); As in GaAs, 10.4 against 10 eV (+4%, Barry et al., IEEE Trans. Nucl. Sci. 37, 1726 (1990)); P in InP, 10.4 against 8 eV (+30%, Massarani and Bourgoin, Phys. Rev. B 34, 2470 (1986)); Ga in GaN, 23.7 against 19 eV (+25%, IEEE Trans. Nucl. Sci. (2002)). The median error is 19%, against a pass mark of 25%. Of the 13 pairs whose measured values differ by a factor of 1.5 or more, 11 are in the right order, against a mark of 80%, and the error in their log ratios is 32% of those ratios' size, against a mark of 50%. Our rule for an empty site was changed after InP's first results had been seen. That is 7 of the 14 atoms that were planned, and the rest were left out for their cost and their little use in chips. Indium in InP wasn't among them, as its two measurements disagree (3 to 4 eV, and 6.7), but our 10.4 eV is at least 55% over both, and with 6.7 the pairs' order would just miss its mark. Our damage may be among any element and has to last only a picosecond or less, whereas a measurement is put down to one element, and sees only defects that last far longer."], "members": [{"member": "about 3° off [1 0 0], 52° from pointing at a bonded neighbour", "note": "This ordered crystal stands in for the alloy in chips, which is random.", "r²SCAN": 16.4}, {"member": "about 3° off [1 1 1], 68° from pointing at a bonded neighbour", "note": "This ordered crystal stands in for the alloy in chips, which is random.", "r²SCAN": 12.5}, {"member": "about 3° off [−1 −1 −1], 3° from pointing at a bonded neighbour", "note": "This ordered crystal stands in for the alloy in chips, which is random.", "r²SCAN": 11.4}, {"member": "about 3° off [1 1 0], 33° from pointing at a bonded neighbour", "note": "This ordered crystal stands in for the alloy in chips, which is random. At 27.1 eV the damage is inferred and wasn't seen, since its chain of replacements ran right across the periodic cell into the image of its own vacancy.", "r²SCAN": 26.0}, {"member": "random direction 1, along [−0.2 −1 −0.57], 29° from pointing at a bonded neighbour", "note": "The site that is emptied is one of Si. This ordered crystal stands in for the alloy in chips, which is random.", "r²SCAN": 21.6}, {"member": "random direction 2, along [−0.08 −1 −0.75], 33° from pointing at a bonded neighbour", "note": "This ordered crystal stands in for the alloy in chips, which is random. At 51.4 eV the atoms were still rearranging when the time ran out. A repeat (r²SCAN in a larger cell) gave 31.1 eV for any damage, and not 16.4. The damage at 17.2 eV lies in a narrow window, since the next stronger kick that was tried, 20.6 eV, left none.", "r²SCAN": 49.1}, {"member": "random direction 3, along [0.32 −0.48 1], 26° from pointing at a bonded neighbour", "note": "The site that is emptied is one of Si. This ordered crystal stands in for the alloy in chips, which is random.", "r²SCAN": 16.4}, {"member": "random direction 4, along [1 0.08 0.09], 55° from pointing at a bonded neighbour", "note": "This ordered crystal stands in for the alloy in chips, which is random.", "r²SCAN": 19.7}, {"member": "random direction 5, along [0.75 0.4 1], 54° from pointing at a bonded neighbour", "note": "The site that is emptied is one of Si. This ordered crystal stands in for the alloy in chips, which is random. At 24.8 eV the interstitial went so far that it ends nearer a periodic image of its vacancy than the vacancy itself.", "r²SCAN": 23.7}, {"member": "random direction 6, along [0.17 −1 0.01], 48° from pointing at a bonded neighbour", "note": "This ordered crystal stands in for the alloy in chips, which is random.", "r²SCAN": 18.0}]}, {"quantity": "the energy stored in the relaxed damage that the weakest damaging kick leaves, in eV", "methods_and_checks": ["Single points in VASP, without spin, on the damage that r²SCAN's molecular dynamics left, relaxed in r²SCAN. The members' damage may be of different kinds. These energies haven't been checked against measurements."], "members": [{"member": "about 3° off [1 0 0], 52° from pointing at a bonded neighbour", "note": "This ordered crystal stands in for the alloy in chips, which is random.", "r²SCAN": 6.85, "PBEsol": 5.36, "RPBE": 5.5, "HSE06": 7.12}, {"member": "about 3° off [1 1 1], 68° from pointing at a bonded neighbour", "note": "This ordered crystal stands in for the alloy in chips, which is random.", "r²SCAN": 7.09, "PBEsol": 5.46, "RPBE": 5.63, "HSE06": 7.29}, {"member": "about 3° off [−1 −1 −1], 3° from pointing at a bonded neighbour", "note": "This ordered crystal stands in for the alloy in chips, which is random.", "r²SCAN": 7.41, "PBEsol": 5.76, "RPBE": 5.94, "HSE06": 7.59}, {"member": "random direction 1, along [−0.2 −1 −0.57], 29° from pointing at a bonded neighbour", "note": "The site that is emptied is one of Si. This ordered crystal stands in for the alloy in chips, which is random.", "r²SCAN": 7.02, "PBEsol": 5.49, "RPBE": 5.64, "HSE06": 7.22}, {"member": "random direction 2, along [−0.08 −1 −0.75], 33° from pointing at a bonded neighbour", "note": "This ordered crystal stands in for the alloy in chips, which is random. At 51.4 eV the atoms were still rearranging when the time ran out. A repeat (r²SCAN in a larger cell) gave 31.1 eV for any damage, and not 16.4. The damage at 17.2 eV lies in a narrow window, since the next stronger kick that was tried, 20.6 eV, left none.", "r²SCAN": 3.0, "PBEsol": 2.54, "RPBE": 2.67, "HSE06": 3.02}, {"member": "random direction 3, along [0.32 −0.48 1], 26° from pointing at a bonded neighbour", "note": "The site that is emptied is one of Si. This ordered crystal stands in for the alloy in chips, which is random.", "r²SCAN": 7.02, "PBEsol": 5.49, "RPBE": 5.65, "HSE06": 7.22}, {"member": "random direction 4, along [1 0.08 0.09], 55° from pointing at a bonded neighbour", "note": "This ordered crystal stands in for the alloy in chips, which is random.", "r²SCAN": 6.86, "PBEsol": 5.36, "RPBE": 5.5, "HSE06": 7.12}, {"member": "random direction 5, along [0.75 0.4 1], 54° from pointing at a bonded neighbour", "note": "The site that is emptied is one of Si. This ordered crystal stands in for the alloy in chips, which is random. At 24.8 eV the interstitial went so far that it ends nearer a periodic image of its vacancy than the vacancy itself.", "r²SCAN": 6.66, "PBEsol": 5.16, "RPBE": 5.3, "HSE06": 6.9}, {"member": "random direction 6, along [0.17 −1 0.01], 48° from pointing at a bonded neighbour", "note": "This ordered crystal stands in for the alloy in chips, which is random.", "r²SCAN": 6.86, "PBEsol": 5.36, "RPBE": 5.5, "HSE06": 7.11}], "agreement": {"margin": 0.2, "all methods": {"on_each_member's_sign": {"agree": 9, "disagree": 0}, "on_each_pair's_order": {"agree": 18, "disagree": 0, "too_close_to_tell": 18}}, "PBEsol against r²SCAN": {"on_each_member's_sign": {"agree": 9, "disagree": 0}, "on_each_pair's_order": {"agree": 18, "disagree": 0, "too_close_to_tell": 18}, "mean_difference": -1.42, "mean_absolute_difference_as_percent_of_the_mean_size": 21.8, "mean_absolute_difference_in_changes_between_members_as_percent_of_their_mean_size": 27.1}, "RPBE against r²SCAN": {"on_each_member's_sign": {"agree": 9, "disagree": 0}, "on_each_pair's_order": {"agree": 18, "disagree": 0, "too_close_to_tell": 18}, "mean_difference": -1.27, "mean_absolute_difference_as_percent_of_the_mean_size": 19.5, "mean_absolute_difference_in_changes_between_members_as_percent_of_their_mean_size": 25.4}, "HSE06 against r²SCAN": {"on_each_member's_sign": {"agree": 9, "disagree": 0}, "on_each_pair's_order": {"agree": 18, "disagree": 0, "too_close_to_tell": 18}, "mean_difference": 0.202, "mean_absolute_difference_as_percent_of_the_mean_size": 3.1, "mean_absolute_difference_in_changes_between_members_as_percent_of_their_mean_size": 7.1}}}]}